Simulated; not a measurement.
{"material": "amorphous SiO₂/largely crystalline HfO₂ with an oxide layer of 50% Mg and 50% V, at 3.6×10¹⁴ cations/cm²", "family": "thinner and thicker dipole layers between amorphous silica and largely crystalline hafnia", "design": {"dopant": "V", "codopant": "Mg", "share": 50, "cations": 4}, "added_cations_1e14_per_cm2": {"Mg": 1.81, "V": 1.81}, "method": "Learned potentials made this structure. NEP89 quenched the two films, and PET-MAD relaxed them, and then, with every mass set to 25 u, melted the middle of the stack at 5000 K, held it at 3200 K for 4.5 ps, cooled it to 1400 K in 9 ps and then to 100 K, and relaxed it. r²SCAN at 500 eV (PAW, Γ point, dipole correction) then relaxed it for up to 12 steps, towards 0.12 eV/Å. Atoms tagged 0 stayed where the potentials put them, and those tagged 2 moved as one body. The undoped stacks' and crystalline oxides' values were calculated beforehand in the DFT code, with the same PAW files. A threshold shift is the vacuum step of a blank, which is the same stack with a layer of HfO₂, less this stack's. The blank's layer has as many cations as this one. What HSE06 adds to the blank is taken from a blank with eight. No cell was tested for whether bonds still join the silica to the hafnia.", "check_against_measurements": "At this dose the method failed its check. With La, Al and Y, mean shifts from the blank were 0.165 V off, where predicting no shift gives 0.166, though the three came out in the measured order. From the stack with no layer, which wasn't the check's zero, they were 0.05 V off. The measured values were interpolated or scaled from other doses, and the other elements and quantities are unchecked at this one. Measured with Mg alone, in other stacks: −0.2 V (Ritzenthaler et al., ICICDT 2015) and −0.5 V (Sato et al., VLSI Symposium 2008), both at unknown doses. No measured shift was compared for V.", "limits": "There is no silicon channel, gate metal or fixed charge, and the layer was put at the interface by hand. The potentials have no explicit long-range electrostatics. PET-MAD's energies favour large dipoles more than r²SCAN's do, so it probably exaggerates differences between layers. The slab's free faces can set its gap. The melt's height is fixed by an assumed volume for each oxide, which the added thickness mostly repeats.", "note": "This is one small glass. Its step scatters from glass to glass by 0.6 to 1.2 V, depending on the layer, so only the mean of many is a prediction. A state's shares are as the DFT code divides it among the atoms, and another division would give other shares.", "zero_of_the_shifts": "The blank only adds HfO₂ to HfO₂, which should shift nothing, yet its vacuum step lies 0.21 ± 0.05 V from that of the stack with no layer, for an unknown cause. So the zero of these shifts is unsure by about that much, and those from the blank were mostly more negative than the measured ones. This layer's mean shift is negative from the blank and positive from the stack with no layer, so the calculation doesn't show which way it moves a threshold.", "threshold_shift_of_all_cells_V": {"mean": -0.188, "standard_error": 0.069, "cells": 125, "mean_from_the_stack_with_no_layer": 0.022}, "r2SCAN": {"vacuum_step_hafnia_less_silica_eV": 0.409, "slab_gap_eV": 1.24, "highest_filled_state_shares": {"Si": 0.0, "O": 0.96, "Hf": 0.04, "V": 0.0, "Mg": 0.0}, "lowest_empty_state_shares": {"Si": 0.0, "O": 0.23, "Hf": 0.04, "V": 0.73, "Mg": 0.0}, "threshold_shift_V": -1.075, "largest_force_left_eV_per_angstrom": 0.077, "dopants": {"Mg": {"effective_coordination_number": 4.57, "oxygen_bond_angstrom": 2.09, "share_of_its_oxygens_on_Si": 0.3, "share_of_its_oxygens_on_Hf": 0.7}, "V": {"effective_coordination_number": 4.1, "oxygen_bond_angstrom": 1.746, "share_of_its_oxygens_on_Si": 0.0, "share_of_its_oxygens_on_Hf": 0.78}}, "Si_O_Si_bridges": 42, "oxygens_on_one_Si": 12, "O_O_bonds": 0}, "structure_from_the_learned_potentials": {"cell_angstrom": [10.5, 10.5, 28.0], "elements": "Si O Si O O O O O O Si O O Si O O O Si O O O Si O O O Si O O O O O Si O Si Si Si Si Si Si O O O O O Si Si O O O Si O O Si O Si Si O O Si O Si O O O O Si O O O O O Si O O O O Hf O O O O Hf O O Hf O Hf Hf O O O O O Hf O Hf O Hf O Hf Hf Hf O Hf O Hf O Hf O Hf O O Hf O O Hf O Hf O O O O O O Hf Hf Hf Hf O O O O Hf O O O O O O O O O Hf O O O O V O Mg V O O Mg O O", "tags": "11010110011110111000000011111010111100011100100100101001100110111001000112222112122212121111211211121212221122211211221112111221122222221111221211111111111", "positions_angstrom": [[8.079, 2.324, 12.166], [9.12, 6.393, 14.064], [9.562, 9.841, 6.707], [1.143, 6.952, 11.103], [8.583, 8.67, 6.099], [6.182, 3.658, 10.233], [9.167, 1.486, 13.088], [3.155, 3.699, 8.262], [9.185, 4.072, 6.002], [2.533, 6.16, 11.436], [2.868, 0.7, 9.998], [2.402, 9.439, 12.726], [7.771, 7.531, 9.848], [2.905, 9.26, 7.995], [4.921, 9.422, 12.405], [3.082, 2.583, 11.96], [2.553, 9.676, 9.503], [1.441, 1.63, 7.698], [7.373, 2.01, 6.182], [2.531, 6.176, 7.712], [7.741, 3.559, 6.633], [5.068, 5.57, 7.992], [2.299, 7.861, 5.772], [6.284, 1.317, 8.453], [0.961, 10.166, 12.829], [1.354, 2.846, 10.007], [9.338, 7.86, 10.109], [2.093, 5.019, 12.542], [7.302, 10.22, 12.708], [8.574, 0.166, 7.724], [6.465, 8.888, 12.419], [7.752, 3.458, 8.289], [3.592, 8.688, 11.955], [6.986, 2.489, 9.398], [2.729, 3.596, 13.178], [9.411, 7.694, 15.03], [7.122, 0.737, 7.197], [2.515, 6.272, 6.094], [0.587, 4.054, 7.718], [3.168, 4.404, 17.296], [3.95, 3.776, 14.189], [3.294, 5.561, 10.134], [2.121, 0.061, 5.794], [1.067, 1.28, 6.129], [7.108, 4.786, 10.988], [4.037, 5.784, 5.618], [10.129, 0.573, 5.794], [1.022, 9.306, 9.882], [3.575, 5.255, 8.546], [0.416, 9.106, 7.219], [6.5, 5.396, 12.33], [7.108, 8.424, 6.798], [8.432, 3.937, 11.692], [5.492, 5.781, 6.432], [1.964, 9.177, 6.669], [6.873, 8.22, 11.002], [3.513, 8.707, 10.35], [1.657, 3.068, 8.434], [7.347, 8.009, 8.358], [2.097, 1.76, 10.962], [7.597, 5.919, 9.954], [6.373, 9.893, 6.639], [3.533, 7.108, 12.302], [1.4, 3.196, 13.995], [0.207, 8.272, 10.824], [0.985, 2.749, 5.42], [1.237, 5.369, 5.546], [7.772, 1.729, 10.65], [6.233, 7.219, 6.166], [6.572, 4.59, 6.105], [0.334, 4.105, 6.117], [6.395, 7.882, 13.699], [1.021, 0.981, 11.871], [2.371, 8.173, 20.76], [0.608, 3.24, 22.575], [4.12, 7.059, 21.046], [5.865, 5.653, 20.561], [0.552, 1.66, 18.884], [0.595, 7.109, 18.934], [7.624, 0.433, 22.512], [5.87, 2.744, 18.414], [4.116, 3.244, 22.573], [0.614, 0.431, 22.518], [4.113, 1.808, 21.048], [9.416, 3.844, 14.453], [0.62, 7.056, 21.053], [7.332, 5.957, 17.265], [7.612, 3.242, 22.571], [0.115, 9.684, 17.45], [6.128, 7.589, 16.825], [7.661, 1.954, 18.782], [1.004, 4.394, 18.531], [9.362, 4.392, 22.148], [10.4, 9.083, 12.217], [5.15, 8.127, 15.223], [2.358, 0.396, 20.563], [9.291, 0.82, 18.1], [4.113, 7.048, 18.939], [7.689, 4.727, 13.811], [2.362, 4.391, 22.148], [9.45, 8.168, 18.38], [5.864, 2.924, 20.753], [1.595, 9.252, 16.096], [4.112, 5.683, 22.514], [0.61, 1.806, 21.046], [4.126, 8.492, 22.575], [7.685, 0.254, 14.572], [7.664, 7.119, 18.887], [5.865, 4.393, 22.142], [7.619, 8.492, 22.573], [5.87, 8.176, 20.751], [2.417, 6.251, 18.317], [0.57, 2.776, 16.569], [9.363, 5.652, 20.567], [10.358, 2.086, 14.694], [6.617, 5.142, 15.401], [9.373, 9.644, 22.144], [9.373, 8.174, 20.759], [8.943, 1.206, 16.007], [8.212, 9.728, 18.39], [5.898, 4.579, 17.738], [0.624, 8.489, 22.58], [3.618, 9.522, 15.504], [4.57, 4.657, 15.846], [2.197, 2.547, 18.127], [7.615, 1.808, 21.042], [5.872, 9.641, 22.143], [4.028, 2.218, 18.959], [0.788, 0.18, 14.368], [5.867, 0.399, 20.561], [7.611, 5.685, 22.52], [7.62, 7.059, 21.047], [4.116, 0.433, 22.516], [2.361, 2.92, 20.763], [9.368, 0.399, 20.556], [2.356, 5.648, 20.565], [5.262, 2.05, 16.602], [8.61, 9.082, 14.838], [4.906, 10.099, 17.884], [2.742, 0.971, 16.84], [0.614, 5.681, 22.525], [2.371, 9.642, 22.148], [2.291, 7.751, 17.046], [9.362, 2.926, 20.754], [5.952, 10.274, 15.416], [8.845, 4.586, 17.42], [4.474, 0.404, 16.542], [0.696, 5.461, 16.092], [0.369, 5.194, 14.129], [0.024, 4.366, 17.135], [4.118, 6.432, 15.299], [8.982, 7.228, 16.587], [5.726, 8.337, 18.658], [7.046, 2.698, 13.389], [0.499, 8.009, 14.964]]}, "structure_after_r2SCAN": {"cell_angstrom": [10.5, 10.5, 28.0], "elements": "Si O Si O O O O O O Si O O Si O O O Si O O O Si O O O Si O O O O O Si O Si Si Si Si Si Si O O O O O Si Si O O O Si O O Si O Si Si O O Si O Si O O O O Si O O O O O Si O O O O Hf O O O O Hf O O Hf O Hf Hf O O O O O Hf O Hf O Hf O Hf Hf Hf O Hf O Hf O Hf O Hf O O Hf O O Hf O Hf O O O O O O Hf Hf Hf Hf O O O O Hf O O O O O O O O O Hf O O O O V O Mg V O O Mg O O", "tags": "11010110011110111000000011111010111100011100100100101001100110111001000112222112122212121111211211121212221122211211221112111221122222221111221211111111111", "positions_angstrom": [[8.148, 2.336, 12.1], [9.33, 6.394, 13.886], [9.562, 9.841, 6.707], [1.174, 6.908, 11.081], [8.583, 8.67, 6.099], [6.196, 3.655, 10.206], [9.213, 1.468, 13.008], [3.155, 3.699, 8.262], [9.185, 4.072, 6.002], [2.572, 6.148, 11.426], [2.891, 0.712, 9.932], [2.488, 9.488, 12.634], [7.83, 7.495, 9.808], [2.905, 9.26, 7.995], [5.026, 9.313, 12.472], [3.166, 2.551, 11.851], [2.614, 9.668, 9.509], [1.441, 1.63, 7.698], [7.373, 2.01, 6.182], [2.531, 6.176, 7.712], [7.741, 3.559, 6.633], [5.068, 5.57, 7.992], [2.299, 7.861, 5.772], [6.284, 1.317, 8.453], [1.025, 10.157, 12.773], [1.344, 2.851, 9.997], [9.392, 7.844, 10.069], [2.186, 4.979, 12.504], [7.407, 10.156, 12.618], [8.574, 0.166, 7.724], [6.584, 8.81, 12.386], [7.752, 3.458, 8.289], [3.679, 8.686, 11.937], [6.993, 2.479, 9.388], [2.845, 3.538, 13.096], [9.61, 7.664, 14.9], [7.122, 0.737, 7.197], [2.515, 6.272, 6.094], [0.587, 4.054, 7.718], [3.315, 4.298, 17.141], [4.102, 3.707, 14.049], [3.337, 5.571, 10.121], [2.121, 0.061, 5.794], [1.067, 1.28, 6.129], [7.194, 4.773, 10.886], [4.037, 5.784, 5.618], [10.129, 0.573, 5.794], [1.097, 9.26, 9.879], [3.575, 5.255, 8.546], [0.416, 9.106, 7.219], [6.626, 5.442, 12.209], [7.108, 8.424, 6.798], [8.528, 3.924, 11.548], [5.492, 5.781, 6.432], [1.964, 9.177, 6.669], [6.911, 8.153, 10.949], [3.643, 8.748, 10.329], [1.657, 3.068, 8.434], [7.347, 8.009, 8.358], [2.12, 1.751, 10.913], [7.69, 5.88, 9.827], [6.373, 9.893, 6.639], [3.556, 7.111, 12.278], [1.533, 3.114, 13.903], [0.254, 8.24, 10.808], [0.985, 2.749, 5.42], [1.237, 5.369, 5.546], [7.796, 1.713, 10.604], [6.233, 7.219, 6.166], [6.572, 4.59, 6.105], [0.334, 4.105, 6.117], [6.592, 7.773, 13.637], [1.042, 0.968, 11.806], [2.518, 8.047, 20.545], [0.755, 3.114, 22.36], [4.267, 6.934, 20.832], [6.012, 5.527, 20.346], [0.695, 1.57, 18.686], [0.733, 6.997, 18.716], [7.771, 0.307, 22.297], [6.011, 2.65, 18.246], [4.263, 3.118, 22.358], [0.761, 0.305, 22.303], [4.26, 1.683, 20.833], [9.554, 3.849, 14.299], [0.767, 6.931, 20.838], [7.471, 5.88, 17.104], [7.758, 3.117, 22.356], [0.24, 9.612, 17.345], [6.28, 7.535, 16.667], [7.787, 1.852, 18.592], [1.139, 4.3, 18.417], [9.509, 4.266, 21.933], [10.47, 9.053, 12.193], [5.266, 8.036, 15.096], [2.505, 0.27, 20.348], [9.407, 0.708, 17.974], [4.274, 6.94, 18.722], [7.851, 4.797, 13.67], [2.508, 4.266, 21.933], [9.589, 8.079, 18.22], [6.01, 2.798, 20.538], [1.767, 9.268, 16.021], [4.259, 5.558, 22.299], [0.756, 1.68, 20.831], [4.273, 8.366, 22.36], [7.829, 0.179, 14.482], [7.815, 7.02, 18.705], [6.012, 4.268, 21.927], [7.766, 8.366, 22.358], [6.017, 8.05, 20.536], [2.568, 6.179, 18.108], [0.722, 2.751, 16.42], [9.51, 5.526, 20.352], [10.44, 2.08, 14.6], [6.765, 5.122, 15.24], [9.52, 9.519, 21.929], [9.52, 8.048, 20.545], [9.055, 1.17, 15.895], [8.306, 9.617, 18.197], [6.051, 4.474, 17.548], [0.771, 8.363, 22.365], [3.766, 9.477, 15.31], [4.738, 4.558, 15.715], [2.338, 2.457, 17.978], [7.762, 1.682, 20.827], [6.019, 9.516, 21.928], [4.178, 2.092, 18.755], [0.868, 0.18, 14.297], [6.014, 0.274, 20.346], [7.758, 5.559, 22.305], [7.766, 6.934, 20.832], [4.263, 0.307, 22.302], [2.508, 2.794, 20.548], [9.515, 0.273, 20.342], [2.503, 5.522, 20.35], [5.372, 1.985, 16.404], [8.788, 9.038, 14.719], [5.046, 10.031, 17.696], [2.838, 0.847, 16.684], [0.761, 5.555, 22.31], [2.518, 9.516, 21.934], [2.477, 7.771, 16.932], [9.509, 2.801, 20.54], [6.092, 10.186, 15.276], [8.987, 4.51, 17.244], [4.604, 0.334, 16.358], [0.892, 5.435, 16.0], [0.544, 5.162, 14.046], [0.18, 4.322, 17.023], [4.245, 6.332, 15.203], [9.131, 7.146, 16.416], [5.89, 8.297, 18.485], [7.123, 2.776, 13.282], [0.688, 8.007, 14.856]]}, "run_times": ["melt and quench of 2 cells with the learned potential PET-MAD, 64 runs (155 atoms): 1,816 to 5,618 s each on 4 vCPUs (AMD EPYC, Intel Xeon).", "r²SCAN relaxation, 128 runs (155 atoms): 90 to 798 s each on 16 vCPUs (AMD EPYC, Intel Xeon).", "HSE06 single point, 4 runs (155 atoms): 434 to 780 s each on 16 vCPUs (AMD EPYC)."]}